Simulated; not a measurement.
{"formula": "Ta2V3P2", "space_group": "C2/m", "property": "plasma frequency and Fermi velocity", "method": {"name": "r²SCAN", "program": "The DFT code and BoltzTraP2 26.3.1", "known_error": "In our tests on 28 metals, its plasma frequencies missed the measured ones by 13% in the median and were mostly too high, most of all in the magnets Fe and FeSn, at 1.7 and 2.6 times the measured."}, "notes": ["BoltzTraP2 interpolated the bands from 1513 irreducible k-points. The sums over the Fermi surface are at 300 K, without spin–orbit coupling. The plasma frequency is Drude's, unscreened. All electrons are taken to have one mean free path λ, which isn't calculated. Correlations that make electrons heavier are left out."], "structure": {"cell": {"a": 9.328, "b": 3.349, "c": 6.803, "beta": 113.17}, "sites": [["Ta", "4i", 0.3683, 0, 0.2105], ["V", "2a", 0, 0, 0], ["V", "4i", 0.1294, 0, 0.4376], ["P", "4i", 0.3369, 0, 0.7852]], "relaxed_in": "r²SCAN", "starting_structure": "a calculated one from the Alexandria database"}, "values": {"plasma_frequency_eV": 3.31, "rms_fermi_velocity_1e5_m_per_s": 2.82, "resistivity_times_mean_free_path_1e-16_ohm_m2": 14.2, "lowest_plasma_frequency_eV": 3.2, "highest_plasma_frequency_eV": 3.42, "resistivity_times_mean_free_path_along_best_axis_1e-16_ohm_m2": 13.2, "resistivity_times_mean_free_path_along_worst_axis_1e-16_ohm_m2": 15.4}, "ground_state": {"method": "r²SCAN", "program": "dft", "energy_above_hull_meV_per_atom": 74, "magnetic_order": "none"}, "notes_on_the_results": {"notes": ["The plasma frequency is 3.42 eV along b, 3.30 at 5° from c and 3.20 at 5° from the normal to the bc plane, with a root mean square of 3.31. On their own k-mesh, these sums have 0.74 states per eV and atom at the Fermi level.", "The resistivity times λ is 13.2 × 10⁻¹⁶ Ω m² along b, 14.1 at 18° from [101] and 15.4 along [10−1], with a harmonic mean of 14.2."]}, "run_times": {"this_property": ["r²SCAN single point with band energies, 5 runs (7 atoms, 480 k-points): from 9 s (bands at 216 k-points) to 15 s (bands at 1,513 k-points) on 16 vCPUs (AMD EPYC), summing to 54 s.", "BoltzTraP2, band interpolation and Boltzmann transport, 3 runs (7 atoms): from 3 s (5 bands, 216 irreducible k-points) to 12 s (6 bands, 1,513 irreducible k-points) on 4 vCPUs (AMD EPYC), summing to 19 s.", "Together these used 16 vCPU-minutes."]}}